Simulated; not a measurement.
{"formula": "Ca3Ga4", "space_group": "Immm", "property": "optical response and colour of a metal", "method": {"name": "r²SCAN", "program": "dft", "known_error": "In our tests on 21 metals, its reflectance near 633 nm missed the measured one by 4 percentage points in the median, but by 19 to 28 in copper, TiN and AuAl₂, and in an earlier test by 38 in VN."}, "notes": ["The spectrum is that of independent particles, without local fields or spin–orbit coupling. The free electrons' damping isn't calculated, but taken as 0.1 eV. The transitions between bands are smeared by 0.1 eV, and their lifetimes, which would smooth peaks and dips, are left out.", "A reflectance is a flat surface's at normal incidence, and the colour is that of its mirror reflection in daylight. They and ε are means over polarisations. The film is free-standing and has that mean ε, and the sunlight is AM1.5G. The sphere is far smaller than the wavelength, and a value for a range is a mean over photon energy.", "The lowest plasmon is taken as the first energy at which ε₁ rises through zero with an ε₂ under 2, or under 5 if that zero is sharp. The strongest peak of energy loss can lie far higher. Over 8 eV ε₁ often grazes zero, so the plasmon can be many eV wide, and another zero could have counted. Its energy hasn't been tested against measurement."], "structure": {"cell": {"a": 4.362, "b": 4.267, "c": 18.609}, "sites": [["Ca", "2a", 0, 0, 0], ["Ca", "4j", 0.5, 0, 0.3147], ["Ga", "4i", 0, 0, 0.434], ["Ga", "4j", 0.5, 0, 0.1378]], "relaxed_in": "r²SCAN", "starting_structure": "a calculated one from the Alexandria database"}, "values": {"unscreened_plasma_energy_of_free_electrons_eV": 3.53, "least_unscreened_plasma_energy_over_polarisations_eV": 2.24, "polarisation_of_plasmon_and_onset": "along a", "lowest_plasmon_eV": 12.52, "interband_onset_eV": null, "reflectance_percent": {"450 nm": 43, "550 nm": 54, "633 nm": 53, "650 nm": 52}, "permittivity_at_633_nm": {"ε1": -0.79, "ε2": 21}, "interband_ε2": {"0.5 eV": 17, "0.75 eV": 19, "1 eV": 18, "1.25 eV": 17, "1.5 eV": 20, "2 eV": 20, "3 eV": 8.8, "5 eV": 5.6}, "plasmonic_quality_−ε1/ε2_at_633_nm": 0.04, "colour_CIELAB": {"L*": 78, "a*": -2, "b*": 9, "C*": 9}, "sunlight_absorbed_by_an_opaque_piece_percent": 48, "daylight_through_a_10_nm_film_percent": 29, "width_of_hyperbolic_range_eV": 0.0, "absorption_of_a_small_sphere_in_water_um2_per_um3": {"400 to 700 nm": 21, "700 to 1350 nm": 7.7}, "mean_interband_ε2_from_800_to_2500_nm": 19}, "ground_state": {"method": "r²SCAN", "program": "dft", "energy_above_hull_meV_per_atom": 12, "magnetic_order": "none"}, "notes_on_the_results": {"notes": ["The free electrons' plasma energy is 3.53 eV (4.6 along a, 3.4 along b and 2.2 along c). The plasmon is given for light polarised along a, where the crystal conducts best. That polarisation's ε₁ first rises through zero at 1.36 eV, but with an ε₂ of 7.8 that is too damped to count as a plasmon. The lowest zero that is sharp, or has little loss, is the plasmon at 12.52 eV.", "Up to 8 eV, the mean ε₂ of the transitions between bands has a local peak of 21 at 1.7 eV. For light polarised along a, the ε₂ of the transitions between bands is already over 1 at 0.3 eV, the lowest energy that is looked at, so no onset is given. A clear window, in which it stays under 1 just above the plasmon, is looked for only where the plasmon lies under 5 eV.", "At 633 nm, by axis, ε is 1.7 + 12i along a, −2.1 + 23i along b and −2.0 + 27i along c. Depending on the polarisation, it reflects 42% along a, 58% along b and 60% along c, a contrast of 18 points.", "The absorption of a small sphere of it in water has no strong, clear peak between 0.5 and 5 eV, but rises to 87 μm² per μm³ by 5 eV. The sphere's plasmon needs ε₁ near −3.5 and a small ε₂.", "From 2.58 eV to 5.45 eV, ε₁ is negative for one polarisation and positive for another, and that is the widest of several such stretches. But to count as hyperbolic it has to be larger in size than ε₂ in both, and no such range is 0.05 eV wide. Within that stretch it comes nearest at 2.79 eV, where ε is 2.0 + 4.6i along a, −3.1 + 13i along b and −3.6 + 8.4i along c."]}, "run_times": {"this_property": ["r²SCAN single point with independent-particle optics (7 atoms, 392 k-points, 64 empty bands): 13 min on 4 vCPUs (AMD EPYC)."]}}